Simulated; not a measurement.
{"formula": "ZnMnGa4S8", "space_group": "P-4", "property": "lattice thermal conductivity", "of": {"temperature_K": 300}, "method": {"name": "the phonons' Boltzmann equation with three-phonon, four-phonon and isotope scattering but none by spins, and wave-like tunnelling between branches, on forces from r²SCAN", "program": "The DFT code, phono3py 4.13 and FourPhonon 1.3, with our own scripts for the force constants", "known_error": "In our test of r²SCAN near 300 K on 44 crystals that are bonded in three dimensions, it lay typically 13% above single crystals' measured values and 50% above polycrystals', and one in ten was off by a factor of 2. None of those was a metal or a magnet, or held hydrogen."}, "notes": ["The conductivity is a mean over directions, for the perfect lattice as it is at 0 K, whether or not that survives to this temperature.", "The force constants were fitted to the forces in 50 randomly displaced supercells, with Born charges found by perturbation theory with PBEsol+U, on the crystal as relaxed in that, with a U of 3.9 eV on Mn.", "The strongest bonds set the cubic forces' share, which says little of a loosely held atom.", "The carriers' medians are weighted by the heat that each mode carries, and that of the free path needn't be the product of the other two. These medians follow whichever modes still carry the heat, so more scattering can raise them.", "Branches are counted from the lowest at each wavevector.", "The phonons' mesh has 605 wavevectors, and a listed mode's share of the heat is that of all its equivalent wavevectors together. The modes nearest Γ also stand for the longer waves that the mesh misses, so their shares, and those of the lowest frequencies, depend on the mesh.", "Tunnelling between branches is in the conductivity, and is left out of the shares of the heat and of the medians.", "The grains' walls are taken to scatter every phonon. The values by axis within one grain include tunnelling.", "The crystal is taken as perfectly ordered, and any mixing of its elements on one kind of site, as in a solid solution, would usually lower the conductivity, and greatly if their masses differ widely.", "An element's sites are numbered in the order in which the structure lists them.", "The heat capacity and the diffusivity too are the vibrations' alone.", "Wavevectors q are in the reciprocal axes of the conventional cell.", "The remaining notes are on the crystal's structure and ground state.", "r²SCAN can choose the wrong magnetic order, or give one to a crystal that really has none."], "caution": "The crystal's structure or ground state is in some doubt; see the notes after the results.", "structure": {"cell": {"a": 5.377, "c": 10.355}, "sites": [["Zn", "1a", 0, 0, 0], ["Mn", "1d", 0.5, 0.5, 0.5], ["Ga", "1b", 0, 0, 0.5], ["Ga", "1c", 0.5, 0.5, 0], ["Ga", "2g", 0, 0.5, 0.2478], ["S", "4h", 0.2385, 0.2426, 0.6324], ["S", "4h", 0.2523, 0.7421, 0.8712]], "relaxed_in": "r²SCAN", "starting_structure": "a calculated one, made by putting other elements into a structure from the Materials Project or the Crystallography Open Database and relaxing it with the learned potential PET-OMat"}, "values": {"conductivity_W_per_m_K": 12, "conductivity_by_axis_W_per_m_K": {"a": 10, "b": 10, "c": 14}, "isotopically_pure_conductivity_W_per_m_K": 12, "conductivity_in_100_nm_grains_W_per_m_K": 5.0, "conductivity_by_axis_within_one_100_nm_grain_W_per_m_K": {"a": 4.4, "b": 4.4, "c": 6.1}, "frequency_below_which_heat_is_carried_in_100_nm_grains_cm-1": {"50%": 60, "90%": 98}, "percent_of_heat_by_the_lowest_three_branches_in_100_nm_grains": 66, "lattice_thermal_diffusivity_mm2_per_s": 6.7, "isochoric_heat_capacity_MJ_per_m3_K": 1.73, "heat_carriers": {"median_free_path_nm": 140, "median_speed_km_per_s": 2.7, "median_lifetime_ps": 49, "percent_of_heat_capacity_that_carries_half_the_heat": 0.95}, "frequency_below_which_heat_is_carried_cm-1": {"50%": 48, "90%": 79}, "percent_of_heat_by_frequency_cm-1": {"0 to 20": 8, "20 to 30": 16, "30 to 40": 13, "40 to 50": 14, "50 to 60": 17, "60 to 70": 14, "70 to 80": 8, "80 to 90": 3, "90 to 100": 3, "over 100": 4}, "percent_of_heat_by_branch": {"1": 26, "2": 24, "3": 30, "4": 6, "5": 7, "6": 2, "7 to 42": 6}, "modes_that_carry_the_most_heat": [{"branch": 3, "at": "q = (1/11, 0, 1/5)", "equivalent_wavevectors": 8, "frequency_cm-1": 42, "speed_km_per_s": 4.7, "lifetime_ps": 77, "percent_of_heat": 4.5}, {"branch": 3, "at": "q = (1/11, 0, 0)", "equivalent_wavevectors": 4, "frequency_cm-1": 24, "speed_km_per_s": 4.2, "lifetime_ps": 170, "percent_of_heat": 4.0}, {"branch": 1, "at": "q = (1/11, 0, 0)", "equivalent_wavevectors": 4, "frequency_cm-1": 17, "speed_km_per_s": 3.1, "lifetime_ps": 200, "percent_of_heat": 2.6}, {"branch": 1, "at": "q = (1/11, 0, 1/5)", "equivalent_wavevectors": 8, "frequency_cm-1": 18, "speed_km_per_s": 2.2, "lifetime_ps": 200, "percent_of_heat": 2.5}, {"branch": 3, "at": "q = (1/11, 1/11, 1/5)", "equivalent_wavevectors": 8, "frequency_cm-1": 53, "speed_km_per_s": 4.7, "lifetime_ps": 47, "percent_of_heat": 2.3}, {"branch": 3, "at": "q = (0, 0, 1/5)", "equivalent_wavevectors": 2, "frequency_cm-1": 29, "speed_km_per_s": 4.4, "lifetime_ps": 140, "percent_of_heat": 2.3}, {"branch": 2, "at": "q = (1/11, 0, 0)", "equivalent_wavevectors": 4, "frequency_cm-1": 18, "speed_km_per_s": 3.0, "lifetime_ps": 180, "percent_of_heat": 2.2}, {"branch": 3, "at": "q = (1/11, 1/11, 0)", "equivalent_wavevectors": 4, "frequency_cm-1": 38, "speed_km_per_s": 4.4, "lifetime_ps": 95, "percent_of_heat": 2.2}], "heat_capacity_weighted_anharmonic_linewidth_percent_of_frequency": 0.93, "cubic_forces_at_classical_thermal_displacements_percent_of_harmonic": 17, "four_phonon_percent_of_heat_carrying_phonons_scattering": 8, "tunnelling_percent_of_conductivity": 1}, "ground_state": {"method": "r²SCAN", "program": "dft", "energy_above_hull_meV_per_atom": 1, "magnetic_order": "antiferromagnetic"}, "notes_on_the_results": {"notes": ["The forces are those of the antiferromagnetic state that was calculated, at 0 K. Its spins then have less symmetry than the crystal, so the fit averages the force constants over their domains, and misses the harmonic forces by 0.7%. Heat that the spins carry is left out, and so is their scattering of phonons. That scattering would lower the lattice's part, above all where the spins are disordered. In our test at 300 K, MnF₂, MnO and MnTe, and NiO and Fe₂O₃ with a U, came out at 0.7 to 1.4 times their measured conductivities, but Cr₂O₃ at 3.4 times.", "The conductivity would be 9% higher without four-phonon scattering, and unchanged in the relaxation-time approximation.", "Our own correction for the longest sound waves, which phono3py's mesh samples poorly, gives 12% of the conductivity.", "By the fitted force constants, the lowest optical mode at Γ is 80 cm⁻¹, moving the atoms mostly perpendicular to c, with 31% of its kinetic energy on Ga (14% on Ga1 and 13% on Ga2), 26% on S (15% on S1 and 11% on S2), 22% on Zn and 21% on Mn; and the lowest mode of the waves that double the cell, at Z, is 48 cm⁻¹, moving the atoms mostly perpendicular to c, with 42% of its kinetic energy on Ga (21% on Ga3 and 16% on Ga2), 35% on S (27% on S2) and 20% on Zn. A mode can be low because its atoms are heavy, so these shares needn't show which atom is held most loosely.", "A separate calculation of its harmonic spectrum, by frozen waves, found no imaginary mode at its own wavevectors.", "The remaining notes are on the crystal's structure and ground state.", "Without a U, the gap in r²SCAN of a compound with moments on an open d shell can be several times too narrow."]}, "run_times": {"this_property": ["Drawing of randomly displaced supercells: 2 s on 4 vCPUs (AMD EPYC).", "r²SCAN single point, 54 runs (spin-polarised): from 19 s (84 atoms, 3 k-points) to 4.0 min (140 atoms, 12 k-points) on 16 vCPUs (AMD EPYC), summing to 55 min.", "PBEsol+U single point (28 atoms, 20 k-points, spin-polarised): 26 s on 4 vCPUs (AMD EPYC).", "PBEsol+U single point (28 atoms, 64 k-points, spin-polarised): 26 s on 16 vCPUs (AMD EPYC).", "PBEsol+U relaxation (28 atoms, 20 k-points, spin-polarised, 6 steps): 25 s on 16 vCPUs (AMD EPYC).", "PBEsol+U single point with band energies, 2 runs (28 atoms, 64 k-points, spin-polarised): 25 s (bands at 5 k-points) and 73 s (bands at 70 k-points) on 16 vCPUs (AMD EPYC).", "PBEsol+U DFPT permittivity and Born charges with their ground state (28 atoms, 24 k-points, further k-points of its own for the field's response, spin-polarised): 80 s on 16 vCPUs (AMD EPYC).", "phono3py and FourPhonon, phonon Boltzmann transport with three-phonon scattering and randomly sampled four-phonon processes, after a fit of force constants to given forces (14 atoms, 605 three-phonon q-points): 5.3 min on 16 vCPUs (AMD EPYC).", "Together these used 17 vCPU-hours."]}}